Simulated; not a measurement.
{"formula": "Ag2CuTaTe4", "space_group": "P-42m", "property": "Raman spectrum", "method": {"name": "harmonic modes at Γ, from force constants by displacements in r²SCAN+rVV10, and Born charges and Raman tensors by perturbation theory in r²SCAN, with Placzek's formula for a powder's areas at 532 nm and 300 K, off resonance", "program": "The DFT code, with our own scripts for the modes, their symmetries and their areas", "known_error": "In our tests on 40 insulators, half of 110 measured Raman lines were met within 1.4%, and nine in ten within 7%; the line of largest area was the one that is measured strongest in 8 of 10 crystals (whose spectra we took from memory), and no efficiency was set against a measured one."}, "notes": ["Strongest means of largest area. Widths aren't calculated, and a narrow line may stand taller.", "Only a few kinds of bond are examined in naming a mode's motion, so it may also stretch others.", "Polar modes are given at their transverse frequencies, with only the Raman area that is scattered within about 15 cm⁻¹ of those. Their longitudinal and oblique waves scatter at other frequencies, and are left out of the lines, the total and the shares.", "Copper's filled 3d levels lie too high in r²SCAN, which often makes the gap far too narrow, so the electrons' response may be several times too large.", "Stability away from Γ wasn't calculated.", "The values leave out spin–orbit coupling.", "The remaining notes are on the crystal's structure and ground state.", "r²SCAN+rVV10 puts Cu's and Ag's filled d levels too high, so such a compound's gap is typically 0.6 to 1.1 eV too narrow, and can close."], "caution": "Some of these results are doubtful; see the notes after them.", "values": {"lines_allowed_by_symmetry": 13, "strongest_line_cm-1": 169, "strongest_line_percent_of_area": 48, "strongest_line_efficiency_1e-9_per_cm_per_sr": 4400, "total_efficiency_1e-9_per_cm_per_sr": 9300, "lines": [{"frequency_cm-1": 47, "symmetry": "E", "area_percent_of_strongest": null, "kinetic_energy_and_motion": "Te 48%, Ag 37%"}, {"frequency_cm-1": 80, "symmetry": "E", "area_percent_of_strongest": 22, "kinetic_energy_and_motion": "Te 49%, Ag 36%, Ta 15%"}, {"frequency_cm-1": 88, "symmetry": "B2", "area_percent_of_strongest": 5, "kinetic_energy_and_motion": "Te 61%, Ta 20%, Cu 17%"}, {"frequency_cm-1": 113, "symmetry": "B2", "area_percent_of_strongest": 5, "kinetic_energy_and_motion": "Ag 66%, Cu 16%"}, {"frequency_cm-1": 118, "symmetry": "E", "area_percent_of_strongest": 8, "kinetic_energy_and_motion": "Ag 50%, Ta 20%, Te 15%"}, {"frequency_cm-1": 134, "symmetry": "B1", "area_percent_of_strongest": 29, "kinetic_energy_and_motion": "Te 100%"}, {"frequency_cm-1": 136, "symmetry": "A1", "area_percent_of_strongest": 40, "kinetic_energy_and_motion": "Te 100%"}, {"frequency_cm-1": 149, "symmetry": "E", "area_percent_of_strongest": "<1", "kinetic_energy_and_motion": "Te 54%, Ag 45%"}, {"frequency_cm-1": 169, "symmetry": "B2", "area_percent_of_strongest": "<1", "kinetic_energy_and_motion": "Cu 52%, Te 38%; stretches Cu–Te"}, {"frequency_cm-1": 169, "symmetry": "A1", "area_percent_of_strongest": 100, "kinetic_energy_and_motion": "Te 100%; stretches Ta–Te"}, {"frequency_cm-1": 176, "symmetry": "E", "area_percent_of_strongest": 1, "kinetic_energy_and_motion": "Cu 48%, Te 36%; stretches Cu–Te"}, {"frequency_cm-1": 210, "symmetry": "B2", "area_percent_of_strongest": "<1", "kinetic_energy_and_motion": "Ta 45%, Te 43%; stretches Ta–Te"}, {"frequency_cm-1": 210, "symmetry": "E", "area_percent_of_strongest": "<1", "kinetic_energy_and_motion": "Te 45%, Ta 36%, Cu 16%; stretches Ta–Te"}], "optical_modes_by_where_symmetry_allows_them": {"Raman": "2A1 + B1", "Raman and infrared": "4B2 + 6E", "neither Raman nor infrared": "2A2"}, "mean_electronic_permittivity": 7.41}, "structure": {"cell": {"a": 6.309, "c": 5.967}, "sites": [["Ag", "2e", 0.5, 0, 0], ["Cu", "1b", 0.5, 0.5, 0.5], ["Ta", "1d", 0.5, 0.5, 0], ["Te", "4n", 0.2587, 0.2587, 0.2683]], "relaxed_in": "r²SCAN+rVV10", "starting_structure": "a calculated one, made by putting other elements into a structure from the Materials Project or the Crystallography Open Database and relaxing it with the learned potential PET-OMat"}, "ground_state": {"method": "r²SCAN+rVV10", "program": "dft", "energy_above_hull_meV_per_atom": 0, "magnetic_order": "none"}, "notes_on_the_results": {"notes": ["Its lines under 50 cm⁻¹ aren't counted among the strongest, in the shares or in the efficiencies. They lie close to the laser's own line, and their areas go nearly as the inverse square of an unsure frequency. As calculated, and in percent of the strongest line above 50 cm⁻¹, the area is 7 at 47 cm⁻¹.", "In the vibration at 169 cm⁻¹, with the largest move of an atom taken as 0.1 Å, the first-order changes of length include +0.04 Å for Cu–Te (2.56 Å long), +0.10 Å for Ta–Te (2.68 Å long) and +0.03 Å for Ag–Te (2.75 Å long).", "With a least direct gap of only 1.77 eV in r²SCAN+rVV10, the Raman strengths are rough, and in our test a gap of 1.2 eV gave ZnO the wrong strongest line. They grow fast as a gap narrows, so any error in the gap shows in them, and a laser of 2.33 eV that is near the real gap, or above it, gives other strengths, by resonance."]}, "run_times": {"this_property": ["r²SCAN+rVV10 finite-difference Γ-point phonons with their ground state (8 atoms, 54 k-points): 38 s on 16 vCPUs (AMD EPYC).", "r²SCAN DFPT permittivity and Born charges with their ground state (8 atoms, 54 k-points, further k-points of its own for the field's response): 50 s on 4 vCPUs (AMD EPYC).", "r²SCAN DFPT Raman tensors and χ⁽²⁾ with their ground state (8 atoms, 4×4×4 k-mesh, 252-point k-mesh for the density and further k-points of its own for the field's response): 2.5 min on 16 vCPUs (AMD EPYC).", "Together these used 53 vCPU-minutes."]}}